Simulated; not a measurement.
{"film": "amorphous In–Ga–Zn oxide (In:Ga:Zn = 2:1:1)", "defect": "an added H₂ molecule", "series": "H₂ molecules in amorphous In–Ga–Zn oxide (In:Ga:Zn = 2:1:1), from site to site", "method": "Plane-wave PAW DFT in our DFT code, at the one k-point (¼, ¼, ¼) and at the film's own fixed lattice. r²SCAN found the structures, with the middle of a smooth cutoff at 330 eV in the searches and then at 540 eV. HSE06, DD-PBE0 and HISS are single points at those structures, at 510 eV. DD-PBE0 has 1/ε∞ = 0.267 of exact exchange, by the film's calculated ε∞, and HISS is a double range-separated hybrid. An even number of electrons was relaxed without spin, and then tested for a lower magnetic state in r²SCAN, but in the hybrids only at saddles with a narrow gap. \"HSE06, relaxed\" is no single point, but has each structure converged again in HSE06. At each charge DFT relaxed starting structures about the site, and for a full shell that stayed there a learned potential proposed more. The lowest form at the site was taken, which needn't be the lowest in the cell. Where hops were searched, it then settled, step by step, into any lower minimum that it reaches with its electrons kept, either over less than 0.2 eV or, if that minimum is no hop away, by a way no higher than its lowest hop. Values are for the settled form unless they say otherwise. Only intact H₂ was searched, and a split pair may lie lower. Its turning is treated as a harmonic vibration, which is crude in a wide void. A formation energy has the Fermi level at the conduction edge, counts O from ½O₂ and H from ½H₂ at rest, and has Kumagai and Oba's correction for a charge's images. A level (q/q′) is the Fermi level at which those charges tie. Levels are counted from the same method's conduction edge in the perfect cell, with its atoms at rest, so a negative one is in the gap and a positive one in the band. That edge is at Γ, from a 2×2×2 mesh. Electrons that spread over more than a quarter of the atoms are the band's, and give no value. Atoms' shares and charges, lengths and harmonic wavenumbers are r²SCAN's. A free energy adds the ideal gas and three modes for each atom that comes or goes, and no other change in the film's vibrations or edges. To see whether the glass itself had relaxed, each full shell's form was undone, with any missing O put back in the best of up to 25 holes. A form one hop away wasn't, and may include such a gain. It's the end of one of the lowest few hops, and others may end lower. In, Ga and Zn count as bonded to O within 2.65, 2.35 and 2.5 Å, and to H within 2.45, 2.2 and 2.25. A bond to O is broken or made if it passes that by 0.15 Å on both sides. Coordinates are in Å from the O, the vacant site, the H or the middle of two H.", "film's_making": "The film is modelled by 8 cubic, periodic and stoichiometric cells of 171 atoms, with no surface and no hydrogen of their own. A learned potential cooled each from a melt, at 10 K/ps from 1,900 to 700 K, at no pressure. r²SCAN relaxed the cells to zero pressure, though a cube keeps a shear stress of about 1 GPa, and aged them: it put a vacancy (neutral, and +2) or a proton at each O, or a hydride beside each metal atom, relaxed, undid that and relaxed again, and kept any form that was over 0.04 eV lower with no O–O or metal–metal bond. A wider search can still find lower ones. A sputtered or ALD film isn't made so, and its structure may differ.", "known_errors": "At 34 sites r²SCAN's search was repeated with twice the effort and another seed. Of their 60 forms, 49 kept their energy within 0.05 eV. Seven came out lower, by up to 0.4 eV (about 30% of r²SCAN's gap), and four higher, by up to 0.75. Forms in five compositions were relaxed again in cells eight times as large, in r²SCAN at the lower cutoff and with no new search. Some bare vacancies then gave their electrons to the band, and fell by 0.4 to 1.5 eV (30% of r²SCAN's gap or more), so the small cell can hold forms that a film wouldn't. They were all three neutral ones whose filled level lay within 0.3 eV of the conduction edge, three of 13 from there to 0.7, and seven of nine at +1 within 0.6, but none of 13 deeper forms. With electrons kept at the defect, 39 levels moved by 0.05 eV (root mean square; 4% of that gap), and 81 formation energies by 0.06, but 20 others, in which more than five atoms move over 0.5 Å, by 0.18 (15%). At the same structures, 16 r²SCAN levels differed in VASP by 0.04 eV, and 40 formation energies by 0.07 (root mean squares; 3 and 5% of the gap). From each method's conduction edge, 29 levels lay on average 0.57 eV higher in r²SCAN than in the RPA with G₀W₀'s edge, and 0.40 higher in HSE06 (19 and 14% of G₀W₀'s gap). DD-PBE0's and HISS's differed from the RPA's by 2 and 5% of it (root mean squares), though their gaps are 17% wider.", "lab_check": "We found no measured energy of H₂ in such a film, so that is unchecked. In crystalline ZnO, r²SCAN's harmonic H–H stretch was 1.4% under the one that measured lines imply.", "cell": {"atoms": "In36 Ga18 Zn18 O99", "side_Å": 13.19, "film's_density_g/cm³": 6.1}, "site": "cell 5, site 138, an O that was chosen beside its cell's widest void", "cell's_gap_eV": {"r²SCAN": 1.26, "HSE06": 2.34, "DD-PBE0": 3.2, "HISS": 3.25, "HSE06, relaxed": 2.39}, "charges": [{"charge": "0", "starting_structures": "33", "hydrogen_is": "H₂", "hydrogen": [{"nearest_O_Å": 3.054, "other_H_Å": 0.749, "Bader_charge_e": 0.01}, {"nearest_O_Å": 2.807, "other_H_Å": 0.749, "Bader_charge_e": -0.01}], "from_the_chosen_site_Å": 3.17, "film's_change": {"furthest_move": "O by 0.02 Å"}, "atoms_within_3.5_Å_xyz": "H -0.03 0.36 0.10; H 0.03 -0.36 -0.10; In -0.84 0.44 -2.78; In -2.48 -1.14 1.12; O -1.68 -2.58 -0.12; O 2.75 1.54 -0.37; O -3.12 0.76 0.43; O 2.02 -0.71 -2.45; O -0.52 -1.58 -2.83; O -0.90 2.41 -2.09; O -1.22 -1.43 2.84", "H's_wavenumbers_cm⁻¹": [4314, 378, 365, 223, 147, 126], "formation_energy_eV": {"r²SCAN": -0.1, "HSE06": -0.02, "DD-PBE0": -0.02, "HISS": -0.04, "HSE06, relaxed": -0.02}, "a_lower_form_one_hop_away": {"hop": "from H₂ to one H on metal and a hydroxyl", "barrier_in_r²SCAN_eV": 0.59, "formation_energy_eV": {"r²SCAN": -0.16, "HSE06": -0.09, "DD-PBE0": -0.09, "HISS": -0.03, "HSE06, relaxed": -0.1}}, "to_add_for_a_free_energy_eV": {"for its H, against 0.05 bar of H₂": {"100 °C": 0.49, "250 °C": 0.66, "400 °C": 0.83}}}], "note_on_the_runs": "A run of rough relaxations has up to four, with the time of all and the steps of the longest.", "run_times": ["rough r²SCAN relaxations of a search, in our DFT code, 11 runs (171 to 173 atoms): 49 to 860 s each on 8 vCPUs (AMD EPYC).", "relaxations with a learned potential, and not DFT (173 atoms): 6 s on one shared H100.", "r²SCAN relaxation and single point, in our DFT code, 2 runs (171 to 173 atoms): 189 to 251 s each on 8 vCPUs (AMD EPYC).", "single points in HSE06, DD-PBE0, HISS, with the search for lower states, in our DFT code (173 atoms): 39 s on one H200.", "HSE06 relaxation and single point, in our DFT code, 2 runs (171 to 173 atoms): 23 to 30 s each on one H200.", "r²SCAN force constants by finite differences, in our DFT code (173 atoms): 527 s on 8 vCPUs (AMD EPYC).", "the molecule H₂ in each method, in our DFT code (2 atoms): 179 s on 8 vCPUs (AMD EPYC).", "single points in HSE06, DD-PBE0, HISS, with the search for lower states, in our DFT code (171 atoms): 45 s on one H100.", "single points in r²SCAN, HSE06, DD-PBE0, HISS, with the search for lower states, in our DFT code (171 atoms): 144 s on one H200.", "single points in HSE06, with the search for lower states, in our DFT code (171 atoms): 37 s on one H200."]}